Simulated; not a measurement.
{"property": "core-level binding energies and their shifts (XPS)", "surface": "Ir(111), with a quarter layer of O in fcc hollows (2×2)", "species": "SnCl4 (tin tetrachloride), after a reaction on the surface. It is split into ClSn (bonded to the surface's Ir) and 3 × Cl (bonded to the surface's Ir). Within the adsorbate 3 Sn–Cl bonds opened.", "structure_from": "r²SCAN+rVV10 in our DFT code relaxed it, after a search with a learned potential. That search was for the whole adsorbate and met this product on the way, so other products may lie lower, and the barrier to it wasn't calculated. In that functional it lies at -2.87 eV from the clean slab and the free adsorbate.", "series": ["Core levels of the products of the adsorption of the compounds MCl4 on Ir(111), with a quarter layer of O in fcc hollows (2×2), changing the central atom M"], "slab": "The slab was cut from the bulk crystal, with 4 atomic layers. The lowest 2 are held at the bulk's places. Here its cell has 64 Ir, 4 O, Sn and 4 Cl in all, on 1.02 nm², which makes 0.98 of the added species per nm².", "definition": "A binding energy is the energy that takes one electron out of that atom's core shell, with the other electrons relaxed and the nuclei held, as in the main line of an X-ray photoelectron spectrum (XPS). It counts from the Fermi level. For a shift from a gas, the clean face's work function is added. A shift is this line less the other, so that a positive one is a higher binding energy. Its initial-state part is the change in the depth of the shell's Kohn–Sham level without a hole, and its final-state part is the rest, which is negative where the hole is better screened. Satellites, multiplets and vibrations are left out.", "method": "Plane-wave PAW DFT in VASP 6.6.1, in r²SCAN, RPBE and PBEsol, all on that one structure, with a cutoff of 450 eV, real-space projectors, Gaussian smearing of 0.15 eV, a shifted 3×3 mesh, and the Coulomb kernel cut off across the vacuum. The PAW files are Ir, O, Sn_d and Cl_GW. Each energy is the difference of two self-consistent total energies, with and without the hole (ΔSCF). The hole is spherical and has no spin, and the rest of the core is frozen. The runs have no spin. The electron goes to the Fermi level. Our own classical correction, for a charge and its mirror image with the calculated dipole, takes out the repulsion of the hole's periodic images. Charges are Bader's, from critic2, and count the hole's own. They're only a rough guide to a shift, since a hole makes its atom's basin swell, and the border between two atoms of one element moves easily. So a species' gain of Bader electrons overstates what the hole draws from the slab, most of all where its atom is bonded to the surface. A bond here is a distance within about 0.4 Å of the sum of two covalent radii.", "scale": "The calculation gives only differences, so each functional is made to match one measured line of each element, which no shift depends on: Sn 3d5/2 at 484.9 eV from the Fermi level in white tin (as given by the X-Ray Data Booklet); Cl 2p3/2 at 207.39 eV in HCl gas (as given by Beach, 1985); Ir 4f7/2 at 60.8 eV from the Fermi level in iridium (as given by the X-Ray Data Booklet).", "known_errors": "Our lab check was on faces of metals, clean and with atoms or small molecules. r²SCAN missed 19 measured shifts of the substrate's own top atoms by 0.07 eV on average, or 20% of their mean size (RPBE by 0.06 eV and PBEsol by 0.06 eV), and by 0.1 at most, and had the right sign in 15 of the 15 of 0.2 eV or more. It missed 34 binding energies by 0.20 eV on average, or 0.05% (RPBE by 0.26 eV and PBEsol by 0.27 eV), and by 0.7 at most. In a change of those from one species or surface to another it missed by 0.29 eV, or 23% of the changes' mean size. That met our own marks. It had no case like this one, with such a species on this sort of substrate, so these values' errors may be larger. The scale of Sn is set in a metallic crystal, and carries over to other materials less well. On such scales r²SCAN's binding energies of gases were off from measurements by -0.1 to +0.1 eV for Sn, -1.2 to -0.3 eV for Ti, -1.1 to -0.3 eV for Cr, +0.3 to +0.4 eV for Fe and +0.2 to +0.9 eV for Co (at most 0.3%), and no other element was tested. A distance between such a line and another element's has that error too, and shifts between like compounds should be surer. On the molecules by which we chose the PAW files, r²SCAN's shifts differed on average from those of all-electron PySCF, whose whole core relaxes, by 0.03 eV for Sn (1%; 5 molecules; 0.17 eV in the final-state part alone) and 0.09 eV for Cl (3%; 7 molecules; 0.03 eV in the final-state part alone). No all-electron calculation has tested the frozen core of Ir. In tests on Al, Cu or Ru, a line moved by 0.02 eV on average and 0.07 at most with the holes twice as far apart, at the same coverage (6 holes, in PBEsol); by 0.01 eV on average and 0.02 at most with a finer k-mesh (6 holes, in PBEsol); by 0.04 eV on average and 0.14 at most with a cutoff of 600 eV and exact projectors (6 holes, in r²SCAN). At the top of a tall species the holes' distance moved one by 0.11 eV. No thicker slab of a metal was tested. No shift of a surface species from a free molecule was checked against measurements, and such a one also has the error of the face's vacuum level. The lines are for this coverage, and include the field of the species in the other cells. In three PBEsol tests outside metals, a quarter of the coverage moved a line by 0.14 to 0.37 eV, or 14 to 27% of the species' change to the vacuum level. A line also depends on its structure: bonds 0.02 Å shorter moved one molecule's Hf 4f by 0.22 eV.", "substrate": {"about": "Its own lines are of a hole in a supercell of 64 atoms of the bulk crystal, at the slab's calculated lattice. The scales' crystals have lattices of their own, so even a pure metal's line can differ a little from the one that sets its scale.", "binding_energy_eV": {"Ir 4f7/2": {"r²SCAN": 60.81, "RPBE": 60.81, "PBEsol": 60.81}}, "clean_face's_work_function_eV": {"r²SCAN": 5.71, "RPBE": 5.47, "PBEsol": 5.73}, "work_function_with_the_species_in_r²SCAN_eV": 6.15}, "lines": [{"line": "Sn 3d5/2", "atom": "Sn1", "which_is": "Sn in ClSn, bonded to Cl, and to 3 Ir of the surface", "atoms_like_it_with_itself": 1, "bond_lengths_ang": {"Cl": [2.31], "surface Ir": [2.72, 2.72, 2.73]}, "height_over_the_clean_face's_outermost_heavy_atom_ang": 1.0, "binding_energy_eV": {"r²SCAN": 485.66, "RPBE": 485.56, "PBEsol": 485.51}, "shifts": [{"from": "free SnCl4's Sn bonded to 4 Cl", "eV": {"r²SCAN": -3.63, "RPBE": -3.65, "PBEsol": -3.48}, "initial-state_part_in_r²SCAN_eV": -0.45, "final-state_part_in_r²SCAN_eV": -3.18}], "in_r²SCAN": {"bader_charge_without_and_with_the_hole_e": [1.47, 1.41], "species'_gain_of_bader_electrons_with_the_hole": 1.0, "correction_for_the_hole's_images_already_included_eV": 0.0}}, {"line": "Cl 2p3/2", "atom": "Cl2", "which_is": "Cl, bonded to Ir of the surface", "atoms_like_it_with_itself": 3, "bond_lengths_ang": {"surface Ir": [2.37]}, "height_over_the_clean_face's_outermost_heavy_atom_ang": 1.2, "binding_energy_eV": {"r²SCAN": 197.29, "RPBE": 197.41, "PBEsol": 197.46}, "shifts": [{"from": "free SnCl4's Cl bonded to Sn", "eV": {"r²SCAN": -3.28, "RPBE": -3.28, "PBEsol": -3.07}, "initial-state_part_in_r²SCAN_eV": -0.38, "final-state_part_in_r²SCAN_eV": -2.9}], "in_r²SCAN": {"bader_charge_without_and_with_the_hole_e": [-0.44, 0.03], "species'_gain_of_bader_electrons_with_the_hole": 0.68, "correction_for_the_hole's_images_already_included_eV": -0.01}}, {"line": "Cl 2p3/2", "atom": "Cl3", "which_is": "Cl in ClSn, bonded to Sn", "atoms_like_it_with_itself": 1, "bond_lengths_ang": {"Sn": [2.31]}, "height_over_the_clean_face's_outermost_heavy_atom_ang": 3.3, "binding_energy_eV": {"r²SCAN": 197.74, "RPBE": 197.79, "PBEsol": 197.78}, "shifts": [{"from": "free SnCl4's Cl bonded to Sn", "eV": {"r²SCAN": -2.82, "RPBE": -2.9, "PBEsol": -2.75}, "initial-state_part_in_r²SCAN_eV": -0.27, "final-state_part_in_r²SCAN_eV": -2.55}], "in_r²SCAN": {"bader_charge_without_and_with_the_hole_e": [-0.47, 0.06], "species'_gain_of_bader_electrons_with_the_hole": 0.83, "correction_for_the_hole's_images_already_included_eV": -0.08}}, {"line": "Ir 4f7/2", "atom": "Ir4", "which_is": "surface Ir bonded to O and 9 Ir, and to Sn of the species", "atoms_like_it_with_itself": 3, "bond_lengths_ang": {"O": [2.07], "Ir": "2.68 to 2.81", "species Sn": [2.72]}, "height_over_the_clean_face's_outermost_heavy_atom_ang": -1.2, "binding_energy_eV": {"r²SCAN": 60.61, "RPBE": 60.62, "PBEsol": 60.62}, "shifts": [{"from": "the substrate's own line", "eV": {"r²SCAN": -0.2, "RPBE": -0.19, "PBEsol": -0.18}, "initial-state_part_in_r²SCAN_eV": -0.3, "final-state_part_in_r²SCAN_eV": 0.1}], "in_r²SCAN": {"bader_charge_without_and_with_the_hole_e": [0.1, -0.05], "correction_for_the_hole's_images_already_included_eV": 0.0}}, {"line": "Ir 4f7/2", "atom": "Ir5", "which_is": "surface Ir bonded to 9 Ir, and to Cl of the species", "atoms_like_it_with_itself": 3, "bond_lengths_ang": {"Ir": "2.71 to 2.73", "species Cl": [2.37]}, "height_over_the_clean_face's_outermost_heavy_atom_ang": -1.2, "binding_energy_eV": {"r²SCAN": 60.5, "RPBE": 60.51, "PBEsol": 60.52}, "shifts": [{"from": "the substrate's own line", "eV": {"r²SCAN": -0.31, "RPBE": -0.3, "PBEsol": -0.28}, "initial-state_part_in_r²SCAN_eV": -0.39, "final-state_part_in_r²SCAN_eV": 0.08}], "in_r²SCAN": {"bader_charge_without_and_with_the_hole_e": [0.12, -0.05], "correction_for_the_hole's_images_already_included_eV": 0.0}}], "agreement_of_the_functionals": {"shifts_whose_sign_they_agree_on": 5, "shifts_whose_sign_they_disagree_on": 0, "their_mean_span": "0.11 eV, or 6% of the shifts' mean size"}, "clean_face's_top_atoms'_binding_energies_in_r²SCAN_eV": ["Ir bonded to O and 9 Ir, 1.2 Å deep: 60.71", "Ir bonded to 9 Ir, 1.3 Å deep: 60.08", "Ir bonded to 12 Ir, 3.4 Å deep: 60.88"], "structure": {"about": "In Å, with z along the outward normal. The atoms with lines are numbered, and the rest of the species and the slab's nearest atoms follow.", "cell_ang": [[10.844, 0.0, 0.0], [-5.422, 9.391, 0.0], [0.0, 0.0, 22.0]], "atoms": ["Sn1 0.00 0.00 0.00", "Cl2 0.00 -2.93 0.15", "Cl3 0.00 0.00 2.31", "Ir4 0.01 1.54 -2.25", "Ir5 -2.70 1.56 -2.21", "Cl 2.53 1.47 0.15", "Cl -2.54 1.46 0.15", "O 0.00 3.20 -1.02", "Ir 2.72 1.56 -2.20", "Ir 0.01 -3.14 -2.20", "Ir 0.01 0.00 -4.44", "Ir 1.35 -0.78 -2.25", "Ir -1.33 -0.78 -2.25", "Ir -5.42 1.49 -2.23", "Ir -4.00 3.95 -2.23", "Ir -1.35 2.34 -4.45", "Ir 1.37 2.34 -4.46", "Ir -2.70 0.00 -4.45", "Ir -4.05 2.34 -4.46", "Ir -1.41 3.96 -2.23", "Ir -4.14 -0.76 -2.23", "Ir 1.42 3.96 -2.23", "O 2.78 -1.60 -1.01", "O -2.77 -1.61 -1.02", "O -5.42 3.13 -1.04"]}, "run_times": ["the ground state of a slab in VASP, in PBEsol and then RPBE and then r²SCAN (73 atoms): 2,408 s on 16 vCPUs (AMD EPYC).", "a core hole of a slab in VASP, in PBEsol and then RPBE and then r²SCAN, 5 runs (73 atoms): 1,813 to 2,906 s each on 16 vCPUs (AMD EPYC, Intel Xeon)."]}